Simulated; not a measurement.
{"formula": "AgHg2GaSe4", "space_group": "I-42m", "property": "surface energy and work function", "of": {"face": "(1 0 1)", "termination": "half a plane of Ag, with Se at 0.81 Å beneath it as cut"}, "method": {"name": "r²SCAN+rVV10 on a slab", "program": "dft"}, "notes": ["The cut leaves half of one plane on each side, and a face that ends in a whole plane can have very different values.", "The cut breaks 5.0 Ag–Se (2.64 Å) and 5.0 Hg–Se (2.66 Å) bonds per nm², for the two new faces together.", "The slab is bare and stoichiometric. A learned potential (PET-OMat) chose its cut and starting positions, from which r²SCAN+rVV10 relaxed it.", "The values leave out spin–orbit coupling.", "The remaining notes are on the crystal's structure and ground state.", "r²SCAN+rVV10 puts Cu's and Ag's filled d levels too high, so such a compound's gap is typically 0.6 to 1.1 eV too narrow, and can close."], "caution": "Some of these results are doubtful; see the notes after them.", "structure": {"cell": {"a": 6.063, "c": 11.613}, "sites": [["Ag", "2a", 0, 0, 0], ["Hg", "4d", 0, 0.5, 0.25], ["Ga", "2b", 0, 0, 0.5], ["Se", "8i", 0.2346, 0.2346, 0.3849]], "relaxed_in": "r²SCAN+rVV10", "starting_structure": "a calculated one, made by putting other elements into a structure from the Materials Project or the Crystallography Open Database and relaxing it with the learned potential PET-OMat", "slab": {"atoms": 48, "thickness_A": 16.1, "surface_cell": {"a": 6.06, "b": 13.1, "gamma": 90.0}}}, "values": {"surface_energy_J_per_m2": null, "work_function_eV": null}, "ground_state": {"method": "r²SCAN+rVV10", "program": "dft", "energy_above_hull_meV_per_atom": 14, "magnetic_order": "none"}, "notes_on_the_results": {"notes": ["More than 3.5 Å below the face, neighbouring atoms move 0.6 Å against each other as the slab relaxes, so it may no longer be a piece of this crystal. So its figures are unreliable, and none is given as a value."], "on_the_method": {"known_error": "None applies, since it gives no value."}}, "run_times": {"this_property": ["The learned potential PET-OMat, first guess at the structure, which DFT may not use (8 atoms): 11 s on 4 vCPUs (Intel Xeon).", "The learned potential PET-OMat, screening and relaxations of candidate slabs, 3 runs (at most 112 atoms): from 48 s (1 face) to 5.3 min (13 faces) on 16 vCPUs (AMD EPYC), summing to 7.5 min.", "r²SCAN+rVV10 relaxation in a fixed cell, 2 runs (cell with vacuum): 71 s (24 atoms, 36 k-points, 6 steps) and 7.5 min (48 atoms, 18 k-points, 12 steps) on 16 vCPUs.", "r²SCAN+rVV10 single point, 3 runs: from 62 s (24 atoms, 81 k-points, cell with vacuum) to 2.2 min (48 atoms, 45 k-points, cell with vacuum) on 16 vCPUs (AMD EPYC), summing to 4.8 min.", "r²SCAN+rVV10 single point (8 atoms, 972 k-points): 3.4 min on 4 vCPUs (Intel Xeon Platinum 8488C).", "r²SCAN+rVV10 single point with band energies (24 atoms, 81 k-points, bands at 16 k-points, cell with vacuum): 58 s on 16 vCPUs (AMD EPYC).", "r²SCAN+rVV10 relaxation in a fixed cell, 2 runs (24 atoms, 25 k-points, cell with vacuum): 50 s (5 steps) and 74 s (6 steps) on 16 vCPUs (AMD EPYC).", "r²SCAN+rVV10 single point, 3 runs: from 20 s (8 atoms, 1,024 k-points) to 83 s (24 atoms, 64 k-points, cell with vacuum) on 16 vCPUs (AMD EPYC), summing to 2.7 min.", "r²SCAN+rVV10 single point with band energies, 2 runs (24 atoms, 64 k-points, cell with vacuum): 69 s (bands at 13 k-points) and 2.0 min (bands at 20 k-points) on 16 vCPUs (AMD EPYC).", "Together these used 8.2 vCPU-hours.", "These runs were for 4 cuts of its faces together."]}}